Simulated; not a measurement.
{"formula": "Ni", "space_group": "Fm-3m", "property": "the elastic constants, and the bulk, shear and Young's moduli", "method": {"name": "small strains, starting from the crystal as relaxed in r²SCAN+D4", "program": "our DFT code", "run_in": "r²SCAN+D4", "as_run": ["Our DFT code strained the relaxed crystal, in r²SCAN+D4."], "in_general": "The cell is strained slightly along each independent direction, its atoms are relaxed, and the elastic constants are read from the stresses, in the ground state's own method and magnetic order. The moduli are Hill's means for a dense polycrystal at 0 K. They say how a perfect crystal gives at first, and nothing of when it yields or breaks. Our DFT code, VASP or ABINIT gives the forces and stresses, and our own scripts fit the constants to them. Outside our DFT code they also relax the atoms, and they correct VASP's stress for its cutoff."}, "notes": ["Our DFT code strained the relaxed crystal, in r²SCAN+D4."], "values": {"bulk_modulus_in_GPa": 226, "shear_modulus_in_GPa": 112, "Young's_modulus_in_GPa": 287}, "structure": {"cell": {"a": 3.468}, "sites": [["Ni", "4a", 0, 0, 0]], "relaxed_in": "r²SCAN+D4", "starting_structure": "a measured one from the Crystallography Open Database"}, "notes_on_the_results": {"notes": ["Elastic constants in GPa (atoms relaxed under strains of about 2%): C₁₁ = 319, C₁₂ = 179, C₄₄ = 152.", "A polycrystal, by Hill's mean: bulk modulus 226 GPa, shear modulus 112 GPa, Young's modulus 287 GPa, Poisson's ratio 0.29.", "A scan of these strained cells with the program dftd4 found no sharp step in D4."]}, "run_times": {"this_calculation": ["Our DFT code, r²SCAN+D4 relaxation in a fixed cell for the elastic constants, 2 runs (1 atom, 33×33×33 k-mesh, spin-polarised, 1 step): 22 to 26 s each on 16 vCPUs (AMD EPYC).", "Our DFT code, r²SCAN+D4 relaxation in a fixed cell for the elastic constants (1 atom, 33×33×33 k-mesh, spin-polarised, 1 step): 14 s on 4 vCPUs (AMD EPYC).", "dftd4, D4 dispersion coefficients under strain (1 atom): 2 s on 4 vCPUs (AMD EPYC).", "Together these used 14 vCPU-minutes."]}}